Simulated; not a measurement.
{"formula": "Cu2Ga2Te3S", "space_group": "C2", "property": "electronic permittivity and Born charges", "method": {"name": "HSE06 perturbation theory, with the ions held, on the structure from r²SCAN+rVV10", "program": "dft", "known_error": "In our tests of HSE06 on 19 crystals without moments, the electronic permittivity was typically 2% from the measured one, and at worst 35% too low."}, "notes": ["Those differ slightly, which adds to the error of any difference between the runs, and can by itself fail a check.", "The indices and the reflectance, at normal incidence, hold well below the gap and above the vibrations, and the polarisability is by Clausius and Mossotti's relation. A single permittivity is a mean over directions, and the single index and the reflectance follow from the mean electronic permittivity. The principal indices are listed lowest first, and the birefringence is their spread.", "Tensors have x along a and y in the plane of a and b, and a Born tensor is that of the atom at its site's listed position, with a row for each direction of the field. An element's sites are numbered in the structure's order.", "The structure's stability wasn't tested in HSE06.", "The values leave out spin–orbit coupling.", "The remaining notes are on the crystal's structure and ground state.", "r²SCAN+rVV10 puts Cu's and Ag's filled d levels too high, so such a compound's gap is typically 0.6 to 1.1 eV too narrow, and can close."], "caution": "Some of these results are doubtful; see the notes after them.", "values": {"electronic_permittivity": 8.96, "refractive_index": 2.99, "principal_refractive_indices": [2.982, 2.982, 3.014], "birefringence": 0.032, "reflectance_below_the_gap": 0.249, "electronic_polarisability_Å3_per_formula_unit": 34.0, "electronic_permittivity_tensor": [[9.07, 0, -0.05], [0, 8.89, 0], [-0.05, 0, 8.91]], "born_charges_e": [{"site": "Cu", "mean": 0.74, "tensor": [[0.74, 0.11, -0.06], [0.02, 0.73, 0.06], [0, -0.03, 0.75]]}, {"site": "Ga", "mean": 2.67, "tensor": [[2.74, 0.12, 0.12], [-0.1, 2.59, 0.25], [0.03, -0.29, 2.67]]}, {"site": "Te1", "mean": -1.48, "tensor": [[-1.03, 0, -0.04], [0, -1.4, 0], [-0.02, 0, -2.01]]}, {"site": "Te2", "mean": -1.49, "tensor": [[-1.39, -0.36, -0.3], [-0.51, -1.59, -0.26], [-0.28, -0.17, -1.48]]}, {"site": "S", "mean": -2.35, "tensor": [[-3.15, 0, 0.51], [0, -2.05, 0], [0.51, 0, -1.87]]}]}, "structure": {"cell": {"a": 12.885, "b": 5.837, "c": 5.816, "beta": 116.17}, "sites": [["Cu", "4c", 0.113, 0, 0.8357], ["Ga", "4c", 0.1194, 0.4545, 0.3866], ["Te", "2a", 0, 0.7312, 0], ["Te", "4c", 0.2495, 0.7221, 0.7656], ["S", "2b", 0, 0.2252, 0.5]], "relaxed_in": "r²SCAN+rVV10", "starting_structure": "a calculated one, made by putting other elements into a structure from the Materials Project or the Crystallography Open Database and relaxing it with the learned potential PET-OMat"}, "ground_state": {"method": "r²SCAN+rVV10", "program": "dft", "energy_above_hull_meV_per_atom": 29, "magnetic_order": "none"}, "notes_on_the_results": {"notes": ["Where the gap without exact exchange is narrow or closed, as it is here, HSE06's electronic permittivity can be far off."]}, "run_times": {"this_property": ["HSE06 single point (8 atoms, 48 k-points): 21 s on 16 vCPUs (AMD EPYC).", "HSE06 DFPT permittivity and Born charges with their ground state (8 atoms, 48 k-points): 19 min on 16 vCPUs (AMD EPYC).", "HSE06 DFPT permittivity and Born charges with their ground state (8 atoms, 180 k-points, 6×6×6 k-mesh for the field's response in a reduced basis, 2,160-point k-mesh for the sum of the electric susceptibility, 2×2×2 k-mesh for the exact exchange in that response): 42 min on 32 vCPUs (Intel Xeon).", "r²SCAN DFPT permittivity and Born charges with their ground state (8 atoms, 48 k-points): 1.7 min on 16 vCPUs (AMD EPYC).", "r²SCAN DFPT permittivity and Born charges with their ground state (8 atoms, 135 k-points, 320-point k-mesh for the density and further k-points of its own for the field's response): 3.1 min on 16 vCPUs (AMD EPYC).", "Together these used 29 vCPU-hours."]}}